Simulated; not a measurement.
{"formula": "CsNaPdBi2", "space_group": "Cmcm", "property": "Bader charges", "method": {"name": "r²SCAN+rVV10, with Bader's analysis of the density", "program": "our DFT code", "known_error": "In our tests on over 100 crystals, our DFT code's and VASP's mean charges of an element differed by 0.01 e in the median, and by about 0.3 e at most, in perchlorates, where our DFT code's match a calculation with all the electrons."}, "notes": ["A Bader charge is not an oxidation state: in a salt it's usually smaller, and in an alloy it also counts how the atoms share the space.", "Our own script averages the atoms' charges, and gives any maximum of the density on a bond between two like atoms of a non-metal or metalloid to those atoms.", "The values leave out spin–orbit coupling.", "The remaining notes are on the crystal's structure and ground state.", "Without spin–orbit coupling, the gap in r²SCAN+rVV10 of a compound of Pb, Bi or Po can be far wider than the real one, as it is in PbTe and Bi₂Te₃."], "structure": {"cell": {"a": 7.521, "b": 13.812, "c": 6.354}, "sites": [["Cs", "4c", 0, 0.3936, 0.25], ["Na", "4c", 0, 0.819, 0.25], ["Pd", "4a", 0, 0, 0], ["Bi", "8g", 0.1965, 0.1221, 0.25]], "relaxed_in": "r²SCAN+rVV10", "starting_structure": "a calculated one, made by putting other elements into a structure from the Materials Project or the Crystallography Open Database and relaxing it with the learned potential PET-OMat"}, "values": {"mean_charges_e": {"Cs": 0.67, "Na": 0.82, "Pd": -0.57, "Bi": -0.46}, "mean_basin_volumes_Å3": {"Cs": 38.1, "Na": 11.3, "Pd": 25.4, "Bi": 45.1}}, "ground_state": {"method": "r²SCAN+rVV10", "program": "our DFT code", "energy_above_hull_meV_per_atom": 15, "magnetic_order": "none"}, "run_times": {"this_property": ["Our DFT code, r²SCAN+rVV10 single point with Bader charges (10 atoms, 120 k-points): 53 s on 4 vCPUs (Intel Xeon)."]}}